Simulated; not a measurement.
{"formula": "Ti8C3P2N3", "space_group": "P-3m1", "property": "orbital make-up of the electronic states", "method": {"name": "r²SCAN, with Löwdin's projections of the states", "program": "our DFT code", "known_error": "In our tests on 61 crystals, our DFT code and VASP agreed within 0.05 eV on a centre and 1 point on a share nine times in ten, but another choice of orbitals often changes a share by 10 to 60% of itself, and typically moves a centre by 0.1 eV, or by 0.3 for an early metal's d and 0.7 for a metal's p."}, "notes": ["Our DFT code projects the states on free atoms' orbitals, made orthogonal by Löwdin's method, and our own script averages over energy, so counts and shares are approximate.", "A shell's centre is the mean energy of the middle 80% of its filled states, over all its element's atoms, and its marks are the means around their 10% and 90% points. Its count includes its share of the bonds, so a formally empty shell has one too.", "What a shell has below the lowest energy that is counted, as in the 2s bands of N, O and F, is left out, so its count can be short.", "Energies are from the Fermi level, and states are counted down to −12 eV. A shell may have gaps between its marks, so its centre is a mean and needn't be a level. Weight in a distant band can pull a mark far out, and the centre too.", "Densities of states are of both spins, and are converged to about 5%, except beside narrow peaks and in dips. Those at the Fermi level are averaged over about 0.1 eV, so beside a steep edge they take in its tail.", "The rest of the states lies in shells that aren't named, such as most elements' outer s, or in no orbital, as between the atoms. Most metals' empty p shells aren't projected on, so their neighbours' counts and shares take in part of that weight."], "structure": {"cell": {"a": 3.094, "c": 21.282}, "sites": [["Ti", "2c", 0, 0, 0.1704], ["Ti", "2c", 0, 0, 0.3341], ["Ti", "2d", "1/3", "2/3", 0.0568], ["Ti", "2d", "1/3", "2/3", 0.4423], ["C", "1a", 0, 0, 0], ["C", "2d", "1/3", "2/3", 0.8818], ["P", "2d", "1/3", "2/3", 0.2531], ["N", "1b", 0, 0, 0.5], ["N", "2d", "1/3", "2/3", 0.6124]], "relaxed_in": "r²SCAN", "starting_structure": "a calculated one from the Open Quantum Materials Database"}, "values": {"filled_shells": {"Ti 3d": {"electrons_per_atom": 2.7, "centre_eV": -3.25, "lower_mark_eV": -7.3, "upper_mark_eV": -0.5}, "C 2p": {"electrons_per_atom": 3.3, "centre_eV": -3.3, "lower_mark_eV": -5.0, "upper_mark_eV": -1.9}, "P 3p": {"electrons_per_atom": 3.7, "centre_eV": -3.69, "lower_mark_eV": -6.0, "upper_mark_eV": -1.1}, "N 2p": {"electrons_per_atom": 4.2, "centre_eV": -5.33, "lower_mark_eV": -6.8, "upper_mark_eV": -3.7}}, "states_at_the_fermi_level_per_eV_per_atom": 0.29, "mean_states_per_eV_per_atom_in_ranges_from_the_fermi_level": {"−1.5 to 0 eV": 0.29, "−0.3 to 0 eV": 0.35, "0 to 0.3 eV": 0.28, "0 to 1.5 eV": 0.47}, "shares_at_the_fermi_level_percent": {"Ti 3d": 82, "P 3p": 6, "N 2p": 5, "C 2p": 4, "the rest": 4}, "states_at_the_fermi_level_per_eV_per_atom_of_its_element": {"Ti 3d": 0.48, "C 2p": 0.057, "P 3p": 0.13, "N 2p": 0.078}}, "ground_state": {"method": "r²SCAN", "program": "our DFT code", "energy_above_hull_meV_per_atom": 65, "magnetic_order": "none"}, "notes_on_the_results": {"notes": ["Within 1.5 eV of the Fermi level the density of states, per eV and atom and averaged over about 0.1 eV, is highest (0.82) at the upper end of that range. Within 1.5 eV of the Fermi level it is lowest (0.21) at +0.40 eV."]}, "run_times": {"this_property": ["Our DFT code, r²SCAN single point with density of states (16 atoms, 507 k-points, 2,304-point k-mesh for the density of states): 23 s on 16 vCPUs (AMD EPYC)."]}}